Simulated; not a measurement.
{"formula": "RaSrGa4O8", "space_group": "Imm2", "property": "relaxed structure and formation energy", "method": {"name": "r²SCAN", "program": "dft", "known_error": "On oxides and halides in our tests, it missed measured formation enthalpies by 0.07 eV per atom and volumes by 1% on average."}, "notes": ["A learned potential took the relaxation's first steps, and DFT finished it. No distortion of lower symmetry was looked for, except any that an order of spins or orbitals brings, so the crystal may be unstable against one.", "The values with spin–orbit coupling rest on a further run, with no atom moved. All the others leave it out.", "The hull is built from a list of measured and predicted phases of these elements, in the same method. Most of those were relaxed by a learned potential and then loosely by DFT, which in a few left the potential's cell as it was.", "A label such as O1 counts that element's sites, in the structure's order.", "The formation energy is relative to bcc Ra, fcc Sr (ferromagnetic in r²SCAN, unlike the real metal; the moments lower that metal by about 8 meV per Sr atom), α-Ga and O₂ molecules.", "Our list of phases has no other structure of this formula, so none was compared.", "Nearly all the compounds of Ra from which the hull is built are copies of like elements' compounds, so a missing competing phase is likelier than usual.", "Radium has no stable isotope, so this crystal is radioactive.", "The gap in r²SCAN is typically 20 to 30% too narrow, by our tests."], "values": {"formation_energy_eV_per_atom": -2.453, "energy_above_hull_meV_per_atom": 0, "cohesive_energy_eV_per_atom": 5.12, "band_gap_eV": 3.77, "gap_is_direct": true, "least_direct_gap_eV": 3.77, "density_g_per_cm3": 5.73, "volume_Å3_per_atom": 14.92, "magnetic_order": "none", "formation_energy_with_spin_orbit_eV_per_atom": -2.452, "band_gap_with_spin_orbit_eV": 3.75, "least_direct_gap_with_spin_orbit_eV": 3.75, "dimensions_of_bonding": 3, "is_polar": true, "nearest_neighbours_Å": {"Ga–O": 1.84, "Sr–O": 2.53, "Ra–O": 2.86}, "neighbours": {"Ra": "10 O (8 at 2.86 to 3.05 and 2 at 3.45 Å) [4 more O at 4.12 Å]", "Sr": "8 O (2 at 2.53, 4 at 2.57 and 2 at 3.15 Å) [2 more O at 3.71 Å]", "Ga": "4 O at 1.84 Å [GaO₄ tetrahedron, angles 102 to 113°]", "O1": "2 Ga at 1.84 Å (116° apart), 2 Ra at 2.86 and 3.45 Å and 1 Sr at 3.15 Å", "O2": "2 Ga at 1.84 Å (143° apart), 1 Sr at 2.53 Å and 1 Ra at 3.05 Å", "O3": "2 Ga at 1.84 Å (116° apart), 1 Sr at 2.57 Å and 1 Ra at 2.99 Å"}, "shortest_distances_of_other_pairs_Å": {"Ga–Ga": 3.13, "Sr–Ga": 3.42, "Ra–Ga": 3.57}, "lowest_mixture_of_other_formulas": [{"formula": "RaGa2O4", "space_group": "P6_3", "share_of_atoms": 0.5, "formation_energy_eV_per_atom": -2.406, "structure_is_by_analogy": true}, {"formula": "SrGa2O4", "space_group": "P2_1/c", "share_of_atoms": 0.5, "formation_energy_eV_per_atom": -2.46, "structure_is_from": "the Materials Project"}], "energy_above_that_mixture_meV_per_atom": -20}, "structure": {"cell": {"a": 8.526, "b": 9.352, "c": 5.238}, "sites": [["Ra", "2a", 0, 0, 0], ["Sr", "2b", 0, 0.5, 0.43], ["Ga", "8e", 0.2049, 0.3324, 0.9541], ["O", "4c", 0.2053, 0, 0.5683], ["O", "4d", 0, 0.3238, 0.0643], ["O", "8e", 0.2103, 0.3287, 0.6023]], "relaxed_in": "r²SCAN", "before_relaxation": {"source": "a guess, made by putting other elements into another crystal's structure, with its cell estimated from like compounds, by learned potentials and a fit to DFT's volumes", "space_group": "Imm2", "cell": {"a": 8.537, "b": 9.378, "c": 5.291}, "sites": [["Ra", "2a", 0, 0, 0], ["Sr", "2b", 0, 0.5, 0.4508], ["Ga", "8e", 0.2041, 0.3313, 0.9781], ["O", "4c", 0.21, 0, 0.5943], ["O", "4d", 0, 0.3192, 0.0934], ["O", "8e", 0.2077, 0.3275, 0.6291]]}}, "notes_on_the_results": {"notes": ["Through its 10 O, Ra shares faces with 2 Sr, edges with 2 Ra and 8 Ga, and corners with 4 Sr and 4 Ga. Through its 8 O, Sr shares faces with 2 Ra, edges with 4 Ga, and corners with 4 Ra and 8 Ga. Through its 4 O, Ga shares edges with 2 Ra and 1 Sr, and corners with 1 Ra, 2 Sr and 4 Ga (Ga–O–Ga 116 to 143°).", "The relaxed crystal is itself among the listed phases, one built by analogy with a form of BaSrGa₄O₈.", "No moments survive from a start with parallel spins.", "The band gap is direct, at Γ. The valence bands are as high at a point near k = (0, 0.25, 0), to within 0.01 eV. Here k is in the reciprocal axes of the conventional cell."]}, "run_times": {"relaxation_and_ground_state": ["The learned potential PET-MAD, first guess at the structure, which DFT may not use (14 atoms): 12 s on 4 vCPUs (Intel Xeon).", "r²SCAN single point, 3 runs (14 atoms): from 10 s (32 k-points) to 29 s (45 k-points, spin-polarised) on 4 vCPUs (AMD EPYC), summing to 63 s.", "r²SCAN relaxation (14 atoms, 45 k-points, 8 steps): 61 s on 4 vCPUs (AMD EPYC).", "r²SCAN single point with band energies, 2 runs (14 atoms, 45 k-points): 15 s (bands at 12 k-points) and 26 s (bands at 52 k-points) on 4 vCPUs (AMD EPYC).", "r²SCAN+SOC single point with band energies (14 atoms, 32 k-points, bands at 11 k-points): 23 s on 16 vCPUs (AMD EPYC).", "Together these used 18 vCPU-minutes."]}}